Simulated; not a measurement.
{"formula": "Ac2(CN2)S2", "space_group": "C2/m", "property": "lattice thermal conductivity", "of": {"temperature_K": 600}, "method": {"name": "the phonons' Boltzmann equation with three-phonon, four-phonon and isotope scattering, and wave-like tunnelling between branches, on forces from r²SCAN", "program": "The DFT code, phono3py 4.13 and FourPhonon 1.3, with our own scripts for the force constants", "known_error": "In our test of r²SCAN near 300 K on 7 crystals with such strongly damped phonons, it was typically a factor of 1.4 from the measured value, and mostly too low."}, "notes": ["The crystal is taken as perfectly ordered, and any mixing of its elements on one kind of site, as in a solid solution, would usually lower the conductivity, and greatly if their masses differ widely.", "The conductivity is a mean over directions, for the perfect lattice as it is at 0 K, whether or not that survives to this temperature.", "The force constants were fitted to the forces in 206 randomly displaced supercells, with Born charges found by perturbation theory with r²SCAN.", "The strongest bonds set the cubic forces' share, which says little of a loosely held atom.", "The carriers' medians are weighted by the heat that each mode carries, and that of the free path needn't be the product of the other two. These medians follow whichever modes still carry the heat, so more scattering can raise them.", "Branches are counted from the lowest at each wavevector.", "The phonons' mesh has 1,638 wavevectors, and a listed mode's share of the heat is that of all its equivalent wavevectors together. The modes nearest Γ also stand for the longer waves that the mesh misses, so their shares, and those of the lowest frequencies, depend on the mesh.", "Tunnelling between branches is in the conductivity, and is left out of the shares of the heat and of the medians.", "Ac is taken as one isotope, and the defects that radioactive decay leaves in a real crystal, which lower its conductivity, are left out.", "Wavevectors q are in the reciprocal axes of the conventional cell.", "The vibrations are calculated without spin–orbit coupling, which can shift them with such heavy atoms.", "The remaining notes are on the crystal's structure and ground state.", "The gap in r²SCAN is typically 20 to 30% too narrow, by our tests."], "caution": "Some of these results are doubtful; see the notes after them.", "structure": {"cell": {"a": 9.623, "b": 4.473, "c": 7.314, "beta": 97.7}, "sites": [["Ac", "4i", 0.3204, 0, 0.2505], ["C", "2a", 0, 0, 0], ["N", "4i", 0.1158, 0, 0.9464], ["S", "4i", 0.3675, 0, 0.6627]], "relaxed_in": "r²SCAN", "starting_structure": "a calculated one from the Alexandria database"}, "values": {"conductivity_W_per_m_K": 3.2, "conductivity_by_axis_W_per_m_K": {"a": 3.7, "b": 3.0, "c": 3.0}, "isotopically_pure_conductivity_W_per_m_K": 3.2, "conductivity_in_100_nm_grains_W_per_m_K": 2.3, "conductivity_by_axis_within_one_100_nm_grain_W_per_m_K": {"a": 2.6, "b": 2.2, "c": 2.2}, "frequency_below_which_heat_is_carried_in_100_nm_grains_cm-1": {"50%": 55, "90%": 113}, "percent_of_heat_by_the_lowest_three_branches_in_100_nm_grains": 68, "lattice_thermal_diffusivity_mm2_per_s": 1.9, "isochoric_heat_capacity_MJ_per_m3_K": 1.68, "heat_carriers": {"median_free_path_nm": 24, "median_speed_km_per_s": 2.1, "median_lifetime_ps": 11, "percent_of_heat_capacity_that_carries_half_the_heat": 1.4}, "frequency_below_which_heat_is_carried_cm-1": {"50%": 46, "90%": 98}, "percent_of_heat_by_frequency_cm-1": {"0 to 20": 14, "20 to 40": 30, "40 to 60": 22, "60 to 80": 15, "80 to 100": 9, "100 to 120": 3, "120 to 140": 1, "140 to 160": 0, "160 to 180": 0, "180 to 200": 2, "over 200": 4}, "percent_of_heat_by_branch": {"1": 24, "2": 25, "3": 27, "4": 9, "5": 7, "6": 3, "7 to 21": 6}, "modes_that_carry_the_most_heat": [{"branch": 3, "at": "q = (1/7, 1/13, 0)", "equivalent_wavevectors": 4, "frequency_cm-1": 31, "speed_km_per_s": 4.1, "lifetime_ps": 35, "percent_of_heat": 2.1}, {"branch": 3, "at": "q = (1/7, 0, 0)", "equivalent_wavevectors": 2, "frequency_cm-1": 25, "speed_km_per_s": 4.9, "lifetime_ps": 43, "percent_of_heat": 1.9}, {"branch": 3, "at": "q = (0, 1/13, 0)", "equivalent_wavevectors": 2, "frequency_cm-1": 23, "speed_km_per_s": 4.0, "lifetime_ps": 49, "percent_of_heat": 1.7}, {"branch": 3, "at": "q = (1/7, 0, −1/9)", "equivalent_wavevectors": 2, "frequency_cm-1": 33, "speed_km_per_s": 4.9, "lifetime_ps": 37, "percent_of_heat": 1.6}, {"branch": 3, "at": "q = (0, 0, 1/9)", "equivalent_wavevectors": 2, "frequency_cm-1": 19, "speed_km_per_s": 3.7, "lifetime_ps": 60, "percent_of_heat": 1.5}, {"branch": 3, "at": "q = (0, 1/13, 1/9)", "equivalent_wavevectors": 4, "frequency_cm-1": 31, "speed_km_per_s": 4.0, "lifetime_ps": 25, "percent_of_heat": 1.4}, {"branch": 2, "at": "q = (0, 0, 1/9)", "equivalent_wavevectors": 2, "frequency_cm-1": 14, "speed_km_per_s": 2.8, "lifetime_ps": 95, "percent_of_heat": 1.4}, {"branch": 2, "at": "q = (1/7, 0, 0)", "equivalent_wavevectors": 2, "frequency_cm-1": 14, "speed_km_per_s": 2.7, "lifetime_ps": 98, "percent_of_heat": 1.3}], "heat_capacity_weighted_anharmonic_linewidth_percent_of_frequency": 4.5, "that_linewidth_without_four_phonon_scattering_percent": 2.6, "cubic_forces_at_classical_thermal_displacements_percent_of_harmonic": 22, "four_phonon_percent_of_heat_carrying_phonons_scattering": 10, "tunnelling_percent_of_conductivity": 7}, "ground_state": {"method": "r²SCAN", "program": "dft", "energy_above_hull_meV_per_atom": 0, "magnetic_order": "none"}, "notes_on_the_results": {"notes": ["The conductivity would be 1% lower in the relaxation-time approximation.", "Our own correction for the longest sound waves, which phono3py's mesh samples poorly, gives 10% of the conductivity.", "The grains' walls are taken to scatter every phonon. The conductivity in grains includes 0.21 W/(m K) of tunnelling, which was calculated again with the walls' scattering added to the modes' widths. The values by axis within one grain include tunnelling.", "Tunnelling isn't calculated again for the mean value with one isotope of each element, but is held at 0.21 W/(m K).", "No value is given without four-phonon scattering, since it came out over three times as high or unphysical, as can happen where a mode has almost no three-phonon decay on the mesh.", "By the fitted force constants, the lowest optical mode at Γ is 68 cm⁻¹, moving the atoms mostly along b, with 94% of its kinetic energy on Ac; and the lowest mode of the waves that double the cell, at q = (0, 0, 1/2), is 40 cm⁻¹, moving the atoms mostly along b, with 86% of its kinetic energy on Ac. A mode can be low because its atoms are heavy, so these shares needn't show which atom is held most loosely.", "At 600 K its phonons are strongly damped. Heat then also shifts their frequencies, which is left out, and can change the value by a third or more.", "A separate calculation of its harmonic spectrum, by frozen waves, found no imaginary mode at its own wavevectors."]}, "run_times": {"this_property": ["Drawing of randomly displaced supercells: 2 s on 4 vCPUs (AMD EPYC).", "r²SCAN single point, 208 runs: from 21 s (21 atoms, 6 k-points) to 1.7 min (35 atoms, 2×2×2 k-mesh) on 4 vCPUs (Intel Xeon), summing to 3.1 h.", "r²SCAN single point, 2 runs (35 atoms, 12 k-points): 12 to 14 s each on 16 vCPUs (AMD EPYC).", "r²SCAN DFPT permittivity and Born charges with their ground state (7 atoms, 64 k-points, 64-point k-mesh for the field's response in a reduced basis, 256-point k-mesh for the sum of the electric susceptibility): 2.0 min on 16 vCPUs (Intel Xeon).", "phono3py and FourPhonon, phonon Boltzmann transport with three-phonon scattering and randomly sampled four-phonon processes, after a fit of force constants to given forces (7 atoms, 1,638 three-phonon q-points): 4.6 min on 16 vCPUs (Intel Xeon).", "Together these used 14 vCPU-hours."]}}